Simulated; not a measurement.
{"formula": "AgInTe2", "space_group": "P-4m2", "property": "Seebeck coefficient against doping and temperature", "of": {"carriers": "holes"}, "method": {"name": "Boltzmann equation at a constant relaxation time, on HSE06's bands with spin–orbit coupling, as our own script fitted them to its levels and r²SCAN's", "program": "The DFT code and BoltzTraP2 26.3.1", "known_error": "In our tests on five undoped semimetals at 300 K, it had the wrong sign in two, and missed the measured coefficients by 8 to 79 μV/K, while it gave another, Fe₂VAl, a false gap of about 1 eV. In later tests with the DFT code on ScAs and WSi₂, whose bands overlap by over 1 eV, it had the right signs, and missed their small coefficients by up to 7 μV/K. In our tests on 16 doped crystals with gaps under 1 eV in r²SCAN, it missed 66 measured coefficients by 20 μV/K in the median, and nine in ten by under 70."}, "notes": ["BoltzTraP2 interpolated the bands from 149 k-points that symmetry leaves distinct, and misses further points near the edges by about 1 meV.", "Each mass is that of one parabolic band with as many holes and the same conductivity or Seebeck coefficient. Those are of the holes alone, and count the undoped crystal's own among them.", "The values without an axis are for grains of all orientations side by side.", "While one sign of carrier conducts, the coefficient depends on how the relaxation time changes with energy, and not on its length. The second set of values has scattering in proportion to the density of states, which in doped crystals missed measurements by more, nearly always falling short, and sometimes had the wrong sign.", "Doping only moves the Fermi level in the static crystal's bands, which is crude at 10²¹ per cm³. Phonon drag and polarons are left out, and whether the crystal can be so doped or so heated isn't calculated.", "The remaining notes are on the crystal's structure and ground state.", "The ground state's two gaps alone don't show whether spin–orbit coupling has inverted the bands.", "r²SCAN+rVV10 puts Cu's and Ag's filled d levels too high, so such a compound's gap is typically 0.6 to 1.1 eV too narrow, and can close.", "With spin–orbit coupling a gap in r²SCAN+rVV10 is usually too narrow, unless the bands are inverted, so it needn't be nearer the real one than the gap without."], "caution": "Some of these results are doubtful; see the notes after them.", "structure": {"cell": {"a": 4.518, "c": 6.544}, "sites": [["Ag", "1a", 0, 0, 0], ["In", "1c", 0.5, 0.5, 0.5], ["Te", "2g", 0, 0.5, 0.2431]], "relaxed_in": "r²SCAN+rVV10", "starting_structure": "a calculated one from the Alexandria database"}, "values": {"net_doping_per_cm3": [1e+18, 1e+19, 1e+20, 1e+21], "seebeck_coefficient_microvolt_per_K": {"300 K": [380, 213, 94, 31], "600 K": [488, 332, 165, 63], "900 K": [-3, 376, 220, 95]}, "seebeck_coefficient_with_scattering_by_density_of_states_microvolt_per_K": {"300 K": [254, 99, 49, 6], "600 K": [67, 211, 92, 13], "900 K": [-286, 27, 128, 24]}, "seebeck_coefficient_by_axis_microvolt_per_K": {"a": {"300 K": [368, 206, 94, 31], "600 K": [485, 328, 165, 66], "900 K": [-2, 376, 222, 101]}, "c": {"300 K": [411, 230, 95, 29], "600 K": [496, 339, 166, 57], "900 K": [-4, 376, 218, 82]}}, "conductivity_over_relaxation_time_1e18_per_ohm_m_s": {"300 K": [0.07, 0.62, 5.4, 43], "600 K": [0.059, 0.56, 5.2, 42], "900 K": [0.17, 0.53, 4.9, 41]}, "conductivity_over_relaxation_time_by_axis_1e18_per_ohm_m_s": {"a": {"300 K": [0.077, 0.66, 5.5, 44], "600 K": [0.061, 0.57, 5.3, 43], "900 K": [0.18, 0.55, 5.0, 43]}, "c": {"300 K": [0.056, 0.55, 5.2, 40], "600 K": [0.054, 0.52, 5.0, 39], "900 K": [0.16, 0.5, 4.7, 37]}}, "undoped_seebeck_coefficient_microvolt_per_K": {"300 K": -537, "600 K": -282, "900 K": -196}, "undoped_seebeck_coefficient_with_scattering_by_density_of_states_microvolt_per_K": {"300 K": -760, "600 K": -387, "900 K": -258}, "undoped_seebeck_coefficient_by_axis_microvolt_per_K": {"a": {"300 K": -518, "600 K": -280, "900 K": -196}, "c": {"300 K": -582, "600 K": -288, "900 K": -196}}, "undoped_conductivity_over_relaxation_time_1e18_per_ohm_m_s": {"300 K": 0.00011, "600 K": 0.027, "900 K": 0.22}, "undoped_conductivity_over_relaxation_time_by_axis_1e18_per_ohm_m_s": {"a": {"300 K": 0.00011, "600 K": 0.028, "900 K": 0.22}, "c": {"300 K": 9.9e-05, "600 K": 0.025, "900 K": 0.21}}, "undoped_carriers_of_each_sign_per_cm3": {"300 K": 240000000000000.0, "600 K": 7.5e+16, "900 K": 7.7e+17}, "fermi_level_below_the_valence_band_top_eV": {"300 K": [-0.04, 0.03, 0.14, 0.44], "600 K": [-0.16, -0.04, 0.12, 0.43], "900 K": [-0.28, -0.13, 0.07, 0.41]}, "conductivity_mass_in_electron_masses": {"300 K": [0.4, 0.45, 0.52, 0.66], "600 K": [0.5, 0.51, 0.54, 0.67], "900 K": [0.55, 0.55, 0.57, 0.69]}, "seebeck_mass_in_electron_masses": {"300 K": [0.41, 0.5, 0.72, 1.0], "600 K": [0.63, 0.66, 0.76, 1.1], "900 K": [0.76, 0.76, 0.82, 1.1]}, "highest_power_factor_over_relaxation_time_1e10_W_per_m_K2_s": {"300 K": 4.8, "600 K": 17, "900 K": 37}, "doping_at_that_power_factor_per_cm3": {"300 K": 1e+20, "600 K": 1e+21, "900 K": 1e+21}, "seebeck_coefficient_at_that_power_factor_microvolt_per_K": {"300 K": 94, "600 K": 63, "900 K": 95}, "with_a_coefficient_of_at_least_100_microvolt_per_K": {"highest_power_factor_over_relaxation_time_1e10_W_per_m_K2_s": {"300 K": 4.8, "600 K": 16, "900 K": 36}, "doping_at_that_power_factor_per_cm3": {"300 K": 9e+19, "600 K": 3e+20, "900 K": 9e+20}, "seebeck_coefficient_at_that_power_factor_microvolt_per_K": {"300 K": 101, "600 K": 102, "900 K": 100}}, "gap_of_these_bands_eV": 0.45}, "ground_state": {"method": "r²SCAN+rVV10", "program": "dft", "energy_above_hull_meV_per_atom": 10, "magnetic_order": "none"}, "notes_on_the_results": {"notes": ["The bands are r²SCAN's, corrected by a fit to HSE06's own levels at 42 k-points. Near the edges the fit misses a point that is left out of it by about 5 meV, on average.", "The bands have a gap of 0.45 eV, against a gap of 0.10 eV in r²SCAN with spin–orbit coupling.", "Within 0.3 eV of their top, the valence bands have maxima at Γ (one valley) and at Γ (one valley, 0.10 eV lower).", "The undoped crystal's own electrons and holes change the coefficient by 10 μV/K or more up to 10¹⁸ per cm³ at 600 K and up to 10¹⁹ at 900 K, and the second set's often at heavier doping and lower temperature too. Those values, of which some even have their sign reversed, hang on the gap, and on giving electrons and holes the same relaxation time.", "The undoped values hang on the gap, and the coefficient above all on the assumption that electrons and holes have the same relaxation time. At 300 and 600 K they hold only for a perfect crystal, since a real one's defects can outnumber so few carriers.", "The highest power factor is sought among the dopings of 10¹⁷ to 10²¹ per cm³ that give the coefficient the carriers' own sign, and leave the Fermi level within 0.5 eV of the gap. At 600 and 900 K it is still rising at one of those limits. At 300, 600 and 900 K its coefficient is under 100 μV/K in size, so the carriers' own conduction of heat would leave a poor thermoelectric.", "The remaining notes are on the crystal's structure and ground state.", "The crystal lies 10 meV per atom above another structure of this formula, a measured one (COD 1509412) in space group I-42d."]}, "run_times": {"this_property": ["r²SCAN single point, 2 runs (4 atoms): 6 s (64 k-points) and 8 s (256 k-points) on 4 vCPUs (AMD EPYC).", "r²SCAN single point with band energies, 3 runs (4 atoms, 245 k-points): from 7 s (bands at 13 k-points) to 16 s (bands at 108 k-points) on 4 vCPUs (Intel Xeon), summing to 31 s.", "r²SCAN+SOC single point with band energies, 5 runs (4 atoms, 150 k-points): from 16 s (bands at 3 k-points) to 35 s (bands at 49 k-points) on 4 vCPUs (AMD EPYC), summing to 2.2 min.", "r²SCAN+SOC single point with band energies (4 atoms, 150 k-points, bands at 87 k-points): 14 s on 16 vCPUs (AMD EPYC).", "Gaussian-process model of a hybrid's correction to the bands, 3 runs: 1 s each on 4 vCPUs (AMD EPYC), summing to 3 s.", "HSE06+SOC single point with band energies, 2 runs (4 atoms, 75 k-points, light settings): 67 s (bands at 18 k-points) and 70 s (bands at 12 k-points) on 16 vCPUs (AMD EPYC).", "BoltzTraP2, band interpolation and Boltzmann transport (4 atoms, 8 bands, 149 irreducible k-points): 8 s on 4 vCPUs (AMD EPYC).", "BoltzTraP2, band interpolation and search for valleys (4 atoms, 8 bands, 149 irreducible k-points): 9 s on 4 vCPUs (AMD EPYC).", "Together these used 53 vCPU-minutes."]}}